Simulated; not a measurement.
{"material": "amorphous Fe₆₈P₁₉B₁₃", "nominal_atomic_percent": {"B": 13.0, "Fe": 68.0, "P": 19.0}, "how_its_cells_were_made": "The learned potential PET-OMat-S 1.0 cooled 4 melts of about 100 atoms (starting temperature 2300 to 2600 K) at 64 to 70 K/ps, with its pressure corrected to DFT's, to 45% of their starting temperature, and then to 300 K in a few ps. VASP, in r²SCAN at one k-point, with collinear spin from a ferromagnetic start, then relaxed each glass's atoms and volume at 0 K. So fast a quench leaves more disorder than a real glass has, and the composition may really crystallise or unmix.", "cell": "Number 3 of 4. One cell's values scatter about the glass's.", "atoms_in_the_cell": {"B": 13, "Fe": 68, "P": 19}, "structure": {"method": "A learned potential's quench, relaxed in r²SCAN by VASP.", "cubic_cell_side_angstrom": 10.3, "positions_angstrom": {"B": [[3.67, 2.0, 6.3], [3.1, 1.66, 9.46], [6.82, 5.58, 7.66], [6.08, 1.57, 7.88], [9.24, 4.67, 5.19], [3.16, 4.79, 8.07], [1.49, 9.49, 7.63], [3.51, 1.51, 3.23], [1.86, 10.11, 1.25], [8.62, 10.1, 7.12], [0.59, 9.63, 0.15], [8.19, 4.67, 8.26], [2.55, 2.88, 0.46]], "Fe": [[2.19, 1.18, 7.61], [2.19, 1.65, 4.93], [3.53, 5.33, 4.21], [1.8, 5.62, 2.3], [2.38, 10.0, 3.23], [5.27, 6.48, 0.37], [7.36, 4.77, 0.01], [4.37, 0.43, 7.51], [7.38, 8.38, 7.03], [6.55, 3.38, 8.56], [10.11, 2.74, 5.12], [2.58, 9.84, 9.52], [5.45, 1.99, 2.65], [5.56, 6.69, 3.26], [8.56, 10.18, 4.91], [1.51, 1.92, 2.38], [7.52, 0.53, 8.96], [5.82, 2.51, 6.12], [9.78, 5.27, 9.36], [2.37, 3.76, 6.34], [3.29, 3.53, 2.26], [4.92, 3.42, 0.41], [7.56, 4.26, 6.24], [4.11, 2.89, 8.08], [1.39, 5.9, 8.01], [6.26, 8.84, 9.8], [10.1, 0.16, 8.63], [9.15, 2.86, 9.4], [9.38, 6.1, 1.3], [4.92, 4.88, 6.71], [1.04, 1.46, 0.02], [7.82, 3.02, 4.08], [4.48, 0.54, 4.87], [6.2, 8.64, 2.05], [8.98, 6.33, 6.9], [7.72, 6.81, 9.13], [8.29, 1.99, 7.03], [4.16, 3.07, 4.55], [5.92, 4.33, 2.48], [9.39, 2.21, 2.15], [0.94, 8.09, 1.54], [1.61, 3.45, 8.88], [2.99, 4.88, 10.21], [0.64, 3.89, 0.91], [0.79, 8.08, 9.09], [5.19, 1.26, 9.64], [8.79, 8.82, 0.29], [6.43, 8.89, 4.51], [6.68, 0.24, 6.51], [2.53, 9.48, 5.68], [3.5, 1.14, 1.16], [7.19, 2.37, 0.83], [0.26, 0.31, 6.27], [3.1, 8.2, 7.62], [3.77, 8.93, 1.37], [0.88, 5.6, 5.22], [10.04, 4.45, 3.3], [4.37, 7.32, 5.38], [8.53, 8.11, 2.79], [0.24, 8.77, 4.26], [7.9, 5.76, 3.85], [10.15, 10.13, 2.12], [7.67, 0.36, 2.48], [0.72, 7.8, 6.47], [6.59, 6.56, 5.75], [2.29, 7.5, 3.97], [9.98, 4.23, 7.14], [5.41, 7.1, 7.99]], "P": [[2.83, 6.18, 6.36], [5.65, 0.27, 1.17], [9.02, 0.83, 0.38], [5.91, 4.61, 4.69], [4.98, 5.03, 9.0], [8.25, 4.18, 1.98], [8.53, 7.83, 5.11], [4.31, 8.82, 3.64], [0.27, 2.19, 7.53], [6.62, 1.04, 4.41], [0.11, 6.72, 3.27], [9.06, 8.41, 8.36], [5.19, 8.88, 6.61], [7.34, 7.08, 1.01], [4.01, 5.64, 1.91], [1.21, 6.26, 0.14], [1.8, 3.76, 3.97], [0.3, 0.76, 4.06], [4.11, 8.05, 9.61]]}}, "density": {"method": "The volume that VASP's r²SCAN gave after the learned potential's quench.", "known_error": "Against 31 measured amorphous metals it was 3% high on average, and its root-mean-square error in a change was 9%.", "g_per_cm3": 6.88}}